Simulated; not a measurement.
{"material": "amorphous B₅₀Si₃₆Al₈Ca₆ oxide", "nominal_atomic_percent": {"Al": 3.02, "B": 18.87, "Ca": 2.26, "O": 62.26, "Si": 13.58}, "how_its_cells_were_made": "The learned potential PET-MAD-S 1.6 cooled 6 melts of about 101 atoms (starting temperature 3900 to 4500 K) at 110 to 120 K/ps, with its pressure corrected to DFT's, to 45% of their starting temperature, and then to 300 K in a few ps. VASP, in r²SCAN+rVV10 without spin, then relaxed each glass's atoms and volume at 0 K. Springs kept the hot anions from pairing. So fast a quench leaves more disorder than a real glass has, and the composition may really crystallise or unmix.", "cell": "Number 6 of 6. One cell's values scatter about the glass's.", "atoms_in_the_cell": {"Al": 3, "B": 19, "Ca": 3, "O": 62, "Si": 13}, "structure": {"method": "A learned potential's quench, last relaxed in r²SCAN+rVV10 by our DFT code.", "cubic_cell_side_angstrom": 10.969, "positions_angstrom": {"Al": [[2.77, 4.02, 7.06], [1.79, 0.17, 2.54], [8.88, 8.96, 7.09]], "B": [[5.98, 2.37, 7.77], [3.05, 4.15, 10.0], [4.27, 9.81, 10.14], [5.2, 5.13, 5.98], [1.96, 6.36, 3.18], [0.63, 9.01, 6.5], [7.78, 8.54, 4.68], [0.74, 2.16, 6.4], [4.61, 0.87, 8.9], [5.18, 5.16, 0.2], [9.76, 2.7, 4.72], [9.59, 3.65, 10.94], [5.85, 10.33, 1.05], [4.54, 0.95, 2.69], [5.34, 2.83, 10.05], [0.78, 4.81, 0.01], [9.97, 0.66, 3.28], [8.19, 0.13, 1.77], [8.39, 0.04, 8.9]], "Ca": [[3.86, 8.5, 1.7], [3.67, 3.13, 4.1], [7.31, 2.98, 3.08]], "O": [[10.63, 9.81, 7.18], [8.91, 2.78, 10.15], [2.92, 3.72, 8.77], [2.02, 7.28, 4.3], [0.78, 5.61, 3.09], [3.13, 9.16, 10.57], [8.74, 7.32, 7.54], [4.6, 6.02, 1.1], [0.6, 7.73, 6.83], [3.98, 8.83, 5.13], [4.24, 10.52, 9.02], [3.11, 5.4, 3.22], [6.45, 5.28, 10.79], [4.33, 4.09, 6.18], [2.07, 5.57, 6.9], [8.77, 9.09, 5.38], [8.81, 4.4, 0.86], [5.46, 1.7, 3.27], [7.94, 8.16, 3.37], [10.94, 3.72, 10.81], [5.52, 4.47, 3.12], [1.17, 10.4, 9.22], [7.47, 0.68, 9.73], [0.9, 1.26, 7.47], [4.48, 1.69, 9.98], [1.48, 9.58, 5.63], [5.41, 9.6, 10.93], [6.53, 8.34, 5.26], [10.69, 5.63, 5.55], [5.94, 3.22, 8.83], [0.21, 6.0, 0.32], [6.3, 2.64, 0.14], [9.71, 0.47, 8.98], [7.99, 6.84, 1.25], [8.44, 4.62, 7.57], [5.02, 7.21, 3.33], [9.16, 5.83, 3.43], [9.2, 1.59, 3.93], [1.87, 2.87, 6.05], [4.82, 10.79, 1.85], [2.01, 7.19, 1.89], [0.69, 8.51, 0.01], [10.46, 2.23, 5.89], [10.31, 7.79, 2.09], [3.18, 1.24, 2.85], [5.14, 1.28, 7.71], [8.52, 3.5, 5.08], [4.72, 6.41, 5.82], [1.61, 10.89, 0.84], [2.46, 9.63, 3.17], [10.53, 3.55, 3.86], [8.18, 1.43, 1.28], [9.21, 10.7, 2.53], [6.9, 2.53, 6.8], [2.15, 4.68, 10.85], [0.33, 0.62, 3.32], [8.0, 10.02, 8.11], [8.7, 6.0, 9.78], [6.54, 4.96, 5.86], [4.43, 4.1, 10.57], [10.73, 5.68, 8.15], [7.16, 10.28, 1.39]], "Si": [[2.44, 8.8, 4.56], [7.69, 1.91, 10.75], [4.63, 5.7, 2.74], [0.57, 7.35, 1.13], [1.58, 9.81, 10.65], [5.11, 7.69, 4.93], [0.6, 6.11, 6.82], [9.12, 5.94, 8.22], [0.11, 0.1, 8.22], [8.89, 7.17, 2.56], [10.54, 5.14, 4.01], [7.66, 3.9, 6.37], [7.99, 5.66, 0.18]]}}, "density": {"method": "The volume that VASP's r²SCAN+rVV10 gave after the learned potential's quench.", "known_error": "It was 4% from the measured density (root mean square) in 45 oxide glasses and dense films.", "g_per_cm3": 2.22}, "thermal_conductivity": {"method": "Calculated by the harmonic theory of Allen and Feldman, in r²SCAN+rVV10 without spin, by our plane-wave PAW DFT code. That relaxed the cell's atoms again at its volume, to 0.003 eV/Å, and found its force constants by perturbation theory, at 500 eV and Γ. They were interpolated to 4×4×4 wavevectors, with the long-ranged forces of the Born charges. A mode's diffusivity sums its couplings to the others by the heat flux, and we gave that sum's delta function a Gaussian's standard deviation of 1.7 meV, which is four spacings of the lower half of the modes. The modes have Bose–Einstein statistics, and the structure is frozen at every temperature. Anharmonicity, the long free paths of sound waves, any electrons' heat and a film's interfaces are left out.", "known_error": "It usually reads low, and it failed its check on films. For about 55 bulk oxide glasses at room temperature, it gave a median 0.8 of the measured value, and 0.65 to 1.1 for eight in ten. About a quarter of those were measured as diffusivities, which we multiplied by our own heat capacities. For 19 oxide and nitride films the median was 0.8 too, but that range was 0.5 to 1.6, and it predicted the changes between one laboratory's films no better than assuming none. In–Zn and In–Ga–Zn oxides read 0.45 to 0.75, and no oxide of Hf or Zr could be checked. Other temperatures are nearly unchecked, and the cold values can be much lower still, as Si₃N₄'s was at 100 K.", "at_300_k_w_per_m_k": 0.742, "along_x_y_and_z_at_300_k_w_per_m_k": [0.814, 0.653, 0.758], "by_temperature_w_per_m_k": {"100 K": 0.37, "150 K": 0.51, "200 K": 0.609, "250 K": 0.684, "300 K": 0.742, "400 K": 0.826, "500 K": 0.882, "600 K": 0.921}}, "dielectric_response": {"method": "Perturbation theory in r²SCAN+rVV10 by our DFT code, on a shifted 2×2×2 mesh, with the ions' part from the harmonic modes at Γ. One soft mode can dominate that part in a cell.", "known_error": "These weren't themselves checked against measurements. In 356 oxide cells both constants were a median 2% above those of a method in VASP, whose static constant erred by about 25% against measured oxides. That one was 1.6 to 1.8 times too high for five of nine films with much La or Zr, and only 0.4 to 0.6 of the four highest measured constants, those of Nb₂O₅, SrTa₂O₆, LaLuO₃ and a bismuth borate.", "electronic_dielectric_constant": 2.26, "static_dielectric_constant": 4.63, "mean_born_charges_e": {"Al": 2.74, "B": 2.24, "Ca": 2.33, "O": -1.6, "Si": 3.19}}, "run_times": ["r²SCAN+rVV10 relaxation, perturbation theory with a field and Allen–Feldman sums in our DFT code (100 atoms): 406 s on 16 vCPUs (AMD EPYC)."]}